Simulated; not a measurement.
{"formula": "CaLa2PdO6", "space_group": "P2_1/c", "property": "band gap", "method": {"name": "HSE06, without phonons or spin–orbit coupling, but for the values that name the coupling", "program": "dft", "known_error": "We have no test on such crystals, and in our tests on nine compounds of Pd, Pt or Ir without moments, none an oxide, fluoride or chloride, HSE06 missed the measured gap by 0.3 eV on average, either way."}, "notes": ["If this gap lies between the filled and the empty d levels of Pd, excitations within that shell can absorb light far below it.", "HSE06's band edges were sought on its k-mesh, at points where the ground state's bands lie at or near their edges, and where its own levels pointed to a narrower gap. So a place that symmetry doesn't fix is usually taken from those bands, and is only rough.", "Coordinates of k are in the reciprocal axes of the conventional cell."], "structure": {"cell": {"a": 5.682, "b": 5.908, "c": 9.891, "beta": 124.59}, "sites": [["Ca", "2a", 0, 0, 0], ["La", "4e", 0.2649, 0.0557, 0.749], ["Pd", "2d", 0.5, 0, 0.5], ["O", "4e", 0.1607, 0.0402, 0.267], ["O", "4e", 0.266, 0.6869, 0.0522], ["O", "4e", 0.3789, 0.2171, 0.06]], "relaxed_in": "r²SCAN", "starting_structure": "a calculated one from the Alexandria database"}, "values": {"band_gap_eV": 3.63, "gap_type": "indirect, but nearly direct", "valence_top_at": "near k = (0.39, 0.38, −0.3)", "conduction_bottom_at": "zone-boundary point k = (0.5, 0.5, −0.5)", "least_direct_gap_eV": 3.65, "least_direct_gap_at": "zone-boundary point k = (0.5, 0.5, −0.5)", "band_gap_with_spin_orbit_eV": 3.6}, "ground_state": {"method": "r²SCAN", "program": "dft", "energy_above_hull_meV_per_atom": 0, "band_gap_eV": 2.28, "magnetic_order": "none"}, "notes_on_the_results": {"notes": ["At their nearest, the two edges' k-points lie 0.19 Å⁻¹ apart.", "The gap with spin–orbit coupling is HSE06's, less the 0.03 eV that the coupling takes from the gap in r²SCAN on this structure."]}, "run_times": {"this_property": ["HSE06 single point with band energies (20 atoms, 36 k-points, bands at 3 k-points): 2.4 min on 16 vCPUs (Intel Xeon).", "r²SCAN+SOC single point with band energies (20 atoms, 36 k-points, with a search for the band edges): 13 min on 16 vCPUs (AMD EPYC).", "Together these used 4.1 vCPU-hours.", "Of these, the runs added for a study of the band edges with spin–orbit coupling used 3.5 vCPU-hours."]}}